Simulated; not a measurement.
{"property": "XPS core-level shifts at a defect", "host": "monoclinic HfO₂", "formula": "HfO2", "space_group": "P2_1/c", "defect": "C on a site of O next to S on a site of O", "symbol": "C_O–S_O(0)", "charge": 0, "series": ["Core-level shifts of C in monoclinic HfO₂", "Core-level shifts of S in monoclinic HfO₂", "Core-level shifts of the host's atoms around a guest on a site of O next to S on a site of O in monoclinic HfO₂"], "method": "Every value is calculated by DFT, and not measured, in the plane-wave PAW program VASP 6.6.1. The cell has 144 sites, on a lattice from r²SCAN in our DFT code, with one mean-value k-point, a cutoff of 410 eV and the PAW files C, Hf_sv_GW, O and S_GW. The start is the lowest state of this charge in an earlier search of many sites, shapes and spins, in r²SCAN and HSE06. Its relaxation is in the meta-GGA r²SCAN, as a closed shell. That state's bonds, charges and core levels are used to choose at most three atoms, within 5.5 Å of the defect. On that structure, r²SCAN, the screened hybrid HSE06 and the GGA PBEsol give each one's binding energy as the difference of two total energies (ΔSCF), without and with a whole core hole. Its electron leaves the cell, the valence electrons relax, and the atoms and the other core electrons are held. The hole has no spin, and there is no spin–orbit coupling. Such an energy holds a constant of the PAW file, so only its shift is given, from a reference in the same supercell. Our own code aligns each cell with the perfect one by its far atoms' core levels, and takes out the potential of a charged defect's images, as Kumagai and Oba's point charges (Phys. Rev. B 89, 195205) in the crystal's calculated static permittivity. Bader charges are from critic2, with the smooth valence density summed in the whole density's basins, so they can differ from all-electron ones. The warm-ups start from neutral atoms' density, which in a charged cell draws a harmless warning from VASP's mixer (BRMIX).", "definitions": "A positive shift is to a higher binding energy. It's that between two peaks of one sample, with one Fermi level, in the limit of few defects. A defect that moves the Fermi level also moves all the peaks together, which isn't counted. A charged defect's own potential is counted, with no screening by free carriers or by a nearby defect of the other sign. The initial-state part is from the Kohn–Sham core level in the ground state, and the screening part is the rest, which is negative where the electrons screen the hole better than at the reference. The final state is the one that an SCF with a closed shell reached, and there are no satellites, widths or intensities. Few atoms lie beside a dilute defect, so a shift doesn't show that its peak could be seen. A small v is a vacancy.", "lab_check": "This method missed its lab check, whose mark was a mean miss of 25%. On 36 shifts of a host's atom with one or two known bonds changed, r²SCAN's mean miss was 0.63 eV, or 56% of the measured shifts' mean size (59% in HSE06 and 52% in PBEsol). Of the 34 that were measured at 0.3 eV or more, it gave 33 the right sign and 1 almost no shift, but it gave the smaller shift of Si–H in silicon the wrong sign. All are lines of O, C, Si, Ge or As, so no metal's line was checked, and none was measured at a lone defect in a bulk crystal. They are of the same bond at a surface, at an interface or in a film, where its strain, screening and charge differ. Our shift was too large in 13 of the 14 where our defect was charged (mostly O–H), and too small in 15 of the 22 where it was neutral. On 6 shifts between two forms of a guest, mostly in heavily doped or implanted samples, r²SCAN's mean miss was 2.55 eV (89%), with every sign right. Most of that miss is from two shifts in SiO₂ between forms of opposite charge, which it made about 2.5 times too large.", "known_error": "In our tests in r²SCAN, a cell about twice as large moved 35 shifts at 16 charged defects by a mean 0.02 eV (1.5% of their mean size) and at most 0.08, and 12 shifts at 6 neutral ones by a mean 0.04 eV (6%) and at most 0.15, at a deep defect in silicon. A cutoff of 600 eV with harder PAW files for the light elements moved 20 shifts by a mean 0.01 eV (0.7%). Like atoms' core levels in the perfect cells differ by up to 0.04 eV, and mostly by under 0.01, so a shift of under 0.1 eV means little. Searching 61 defects again, with three times the random moves, found a lower state at 7 of their 183 stable charges (4%).", "notes": ["A list of an atom's neighbours stops at twelve or fourteen, and may skip mere contacts, so more atoms can lie within its range of lengths.", "In our tests on a few gas molecules, the frozen core of this PAW file for S made S 2p shifts about 6% larger than all-electron ΔSCF's in PySCF.", "In our tests on a few gas molecules, this PAW file for Hf, with its frozen core, made Hf 4f shifts from the HfO₂ molecule's line about 0.3 eV (19%) larger than all-electron ΔSCF's in PySCF."], "lines": [{"line": "C 1s", "atom": "C1", "which": "the defect's own C", "neighbours_in_r²SCAN": "1 S at 1.82 Å and 4 Hf at 2.18 to 2.62 Å", "Bader_charge_in_r²SCAN_e": -1.39, "against": "the line of C_i(+4) in the same crystal", "shift_eV": {"r²SCAN": -10.03, "HSE06": -10.11, "PBEsol": -9.43}, "agreement_between_methods": "The three methods agree on the sign. They span 0.68 eV, or 7% of their mean size.", "parts_in_r²SCAN_eV": {"initial_state": -8.68, "screening": -1.35}, "alignment_and_images_included_in_r²SCAN_eV": -0.69, "reference_sites_in_r²SCAN": [{"neighbours": "4 O at 1.39 to 1.43 Å and 4 Hf at 2.61 to 2.81 Å", "Bader_charge_e": 2.1}]}, {"line": "S 2p", "atom": "S2", "which": "the defect's own S", "neighbours_in_r²SCAN": "1 C at 1.82 Å and 6 Hf at 2.51 to 3.04 Å", "Bader_charge_in_r²SCAN_e": -0.71, "against": "the line of S_O(0) in the same crystal", "shift_eV": {"r²SCAN": 1.62, "HSE06": 1.63, "PBEsol": 1.58}, "agreement_between_methods": "The three methods agree on the sign. They span 0.05 eV, or 3% of their mean size.", "parts_in_r²SCAN_eV": {"initial_state": 1.76, "screening": -0.14}, "alignment_and_images_included_in_r²SCAN_eV": 0.01, "reference_sites_in_r²SCAN": [{"neighbours": "5 Hf at 2.37 to 3.18 Å and 8 O at 2.68 to 3.00 Å", "Bader_charge_e": -1.11}]}, {"line": "Hf 4f", "atom": "Hf3", "which": "the Hf whose bonds the defect changes most, or one of several such, which is on or near a site of its own, 2.2 Å from the nearest part of the defect", "neighbours_in_r²SCAN": "5 O at 2.05 to 2.33 Å, 1 C at 2.18 Å and 1 S at 2.55 Å", "Bader_charge_in_r²SCAN_e": 2.48, "against": "the line of Hf in the perfect crystal", "shift_eV": {"r²SCAN": -0.72, "HSE06": -0.74, "PBEsol": -0.67}, "agreement_between_methods": "The three methods agree on the sign. They span 0.07 eV, or 10% of their mean size.", "parts_in_r²SCAN_eV": {"initial_state": -0.42, "screening": -0.3}, "alignment_and_images_included_in_r²SCAN_eV": 0.08, "reference_sites_in_r²SCAN": [{"neighbours": "7 O at 2.04 to 2.25 Å", "Bader_charge_e": 2.65}]}], "structure_in_r²SCAN": {"shape": "One C lies 0.43 Å from a 4-fold site of O, with 1 S at 1.82 Å, 4 Hf at 2.18 to 2.62 Å and 4 O at 2.67 to 2.82 Å. One S lies between the sites, with 1 C at 1.82 Å, 5 Hf at 2.51 to 3.03 Å and 6 O at 2.59 to 2.91 Å. A 3-fold site of O is empty, 2.53 Å from the C and 1.04 Å from the S. Those two atoms are 1.82 Å apart. The empty site of O is of kind 2 of 2, which has 3 Hf at 2.04 to 2.14 Å in the perfect crystal. The site of O that holds C is of kind 1 of 2, which has 4 Hf at 2.14 to 2.25 Å in the perfect crystal.", "largest_force_eV_per_Å": 0.03, "triplet_above_the_closed_shell_at_this_structure_and_k_point_eV": 2.83, "nearest_and_most_shifted_atoms": {"columns": "atom, x, y and z (Å from the defect's middle), Bader charge (e), and initial-state shift (eV; C 1s, Hf 4f, O 1s and S 2p) from its own site in the perfect crystal, or for one of the defect's own atoms from its reference", "rows": ["C1 -0.821 1.059 -0.490 -1.39 -8.68", "S2 0.139 -0.149 0.472 -0.71 +1.76", "Hf3 -0.042 -0.232 -2.068 +2.48 -0.42", "Hf4 -0.430 2.816 0.758 +2.53 -0.46", "Hf5 -0.647 -2.551 0.753 +2.56 +0.07", "Hf6 -2.700 0.152 0.358 +2.55 -0.37", "Hf7 2.598 0.296 0.294 +2.55 +0.12", "O8 -1.621 -1.521 -0.933 -1.34 -0.24", "O9 1.521 1.991 0.915 -1.29 -0.28", "O10 1.794 0.714 -1.671 -1.30 +0.01", "Hf11 -2.258 2.299 -2.301 +2.62 +0.15", "O12 1.229 -3.371 0.895 -1.31 +0.17", "O13 -1.649 1.225 2.046 -1.34 -0.27", "O14 1.104 -1.864 -2.529 -1.30 +0.00", "O15 -3.412 0.815 -1.568 -1.30 +0.07", "O16 0.162 -1.897 2.681 -1.30 -0.05", "O17 -0.708 1.227 -3.354 -1.34 +0.26", "O18 -1.600 -4.011 1.932 -1.34 +0.24"]}, "references": {"C_i(+4)": "One C lies between the sites, with 4 O at 1.39 to 1.43 Å and 4 Hf at 2.61 to 2.81 Å. Of the host's other atoms, these have drawn apart: Hf–O from 2.14 to 2.90 Å, O–Hf from 2.16 to 2.97 Å and Hf–O from 2.14 to 2.81 Å.", "S_O(0)": "One S lies 0.70 Å from a 3-fold site of O, with 4 Hf at 2.37 to 3.05 Å and 8 O at 2.68 to 3.00 Å. The site of O that holds S is of kind 2 of 2, which has 3 Hf at 2.04 to 2.14 Å in the perfect crystal."}, "primitive_cell_Å": ["5.1136 0.0000 -0.0068", "0.0000 5.1816 0.0000", "-0.8647 0.0000 5.2237"], "supercell_matrix": [[-1, 2, -1], [1, 2, 1], [2, -1, -1]], "nearest_image_Å": 12.4}, "run_times": ["r²SCAN relaxation in VASP, with core levels and a triplet's single point, 3 runs (144 to 145 atoms): 564 to 857 s each on 16 vCPUs (AMD EPYC).", "r²SCAN relaxation of the perfect cell in VASP, with core levels and Bader charges (144 atoms): 341 s on 16 vCPUs (AMD EPYC).", "r²SCAN single point in VASP, and its Bader charges in critic2, 4 runs (144 to 145 atoms): 246 to 348 s each on 16 vCPUs (AMD EPYC).", "r²SCAN single points without a core hole and with each, in VASP, from a semilocal warm-up, 5 runs (144 to 145 atoms): 305 to 930 s each on 16 vCPUs (AMD EPYC, Intel Xeon).", "HSE06 single point without a core hole, in VASP, from a semilocal warm-up, 4 runs (144 to 145 atoms): 1,096 to 2,085 s each on 16 vCPUs (AMD EPYC, Intel Xeon).", "HSE06 single point with a core hole, in VASP, from a semilocal warm-up, 8 runs (144 to 145 atoms): 1,223 to 1,752 s each on 16 vCPUs (AMD EPYC, Intel Xeon).", "PBEsol single points without a core hole and with each, in VASP, from a semilocal warm-up, 5 runs (144 to 145 atoms): 185 to 549 s each on 16 vCPUs (AMD EPYC).", "PBEsol single point without a core hole, in VASP, from a semilocal warm-up (144 atoms): 222 s on 16 vCPUs (AMD EPYC)."]}